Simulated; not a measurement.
{"formula": "Sr2Pd6Ge", "space_group": "C2/m", "property": "plasma frequency and Fermi velocity", "method": {"name": "r²SCAN", "program": "The DFT code and BoltzTraP2 26.3.1", "known_error": "In our tests on 28 metals, its plasma frequencies missed the measured ones by 13% in the median and were mostly too high, most of all in the magnets Fe and FeSn, at 1.7 and 2.6 times the measured."}, "notes": ["BoltzTraP2 interpolated the bands from 355 irreducible k-points. The sums over the Fermi surface are at 300 K, without spin–orbit coupling. The plasma frequency is Drude's, unscreened. All electrons are taken to have one mean free path λ, which isn't calculated. Correlations that make electrons heavier are left out."], "values": {"plasma_frequency_eV": 3.42, "rms_fermi_velocity_1e5_m_per_s": 5.8, "resistivity_times_mean_free_path_1e-16_ohm_m2": 25.2, "lowest_plasma_frequency_eV": 3.12, "highest_plasma_frequency_eV": 3.92, "resistivity_times_mean_free_path_along_best_axis_1e-16_ohm_m2": 19.4, "resistivity_times_mean_free_path_along_worst_axis_1e-16_ohm_m2": 30.4}, "structure": {"cell": {"a": 10.046, "b": 5.778, "c": 6.14, "beta": 105.5}, "sites": [["Sr", "4i", 0.3617, 0, 0.1692], ["Pd", "4i", 0.1155, 0, 0.6893], ["Pd", "8j", 0.1385, 0.2543, 0.3127], ["Ge", "2a", 0, 0, 0]], "relaxed_in": "r²SCAN", "starting_structure": "a calculated one from the Alexandria database"}, "ground_state": {"method": "r²SCAN", "program": "dft", "energy_above_hull_meV_per_atom": 24, "magnetic_order": "none"}, "notes_on_the_results": {"notes": ["The plasma frequency is 3.92 eV at 9° from [101], 3.16 at 19° from [10−1] and 3.12 along b, with a root mean square of 3.42. On their own k-mesh, these sums have 0.25 states per eV and atom at the Fermi level.", "The resistivity times λ is 19.4 × 10⁻¹⁶ Ω m² at 7° from [101], 29.0 at 21° from [10−1] and 30.4 along b, with a harmonic mean of 25.2.", "The remaining notes are on the crystal's structure and ground state.", "The crystal lies 24 meV per atom above another structure of this formula, one built by analogy with a form of Ac₂Pd₆Ge, in space group Fm-3m."]}, "run_times": {"this_property": ["r²SCAN single point with band energies, 3 runs (9 atoms, 288 k-points): from 12 s (bands at 129 k-points) to 21 s (bands at 355 k-points) on 16 vCPUs (AMD EPYC), summing to 53 s.", "BoltzTraP2, band interpolation and Boltzmann transport, 2 runs (9 atoms, 4 bands): 5 s (129 irreducible k-points) and 5 s (355 irreducible k-points) on 4 vCPUs (AMD EPYC).", "Together these used 15 vCPU-minutes."]}}